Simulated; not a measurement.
{"formula": "Sc3GaO6", "space_group": "Cmc2_1", "property": "piezoelectric response", "method": {"name": "r²SCAN, from the Berry phases and stresses of strained cells, the Born charges and the vibrations at Γ, at 0 K", "program": "dft", "known_error": "In our tests of r²SCAN on three crystals like wurtzite, d₃₃ was 2 to 20% from the measured one, and a soft crystal's coefficients, or those whose electrons' and atoms' parts largely cancel, can be much further off."}, "notes": ["The coefficients are the independent ones of one domain, in Voigt's notation, with x along a and y in the plane of a and b. e is for a held strain, and d for a free crystal. Both change sign in the inverted crystal.", "The remaining notes are on the crystal's structure and ground state.", "The gap in r²SCAN is typically 20 to 30% too narrow, by our tests."], "caution": "Some of these results are doubtful; see the notes after them.", "structure": {"cell": {"a": 8.285, "b": 10.42, "c": 5.117}, "sites": [["Sc", "4a", 0, 0.0995, 0], ["Sc", "8b", 0.1929, 0.3967, 0.0573], ["Ga", "4a", 0, 0.3038, 0.5798], ["O", "4a", 0, 0.2844, 0.227], ["O", "4a", 0, 0.4625, 0.7453], ["O", "8b", 0.1617, 0.0236, 0.2779], ["O", "8b", 0.1639, 0.2288, 0.7737]], "relaxed_in": "r²SCAN", "starting_structure": "a calculated one from the Alexandria database"}, "values": {"largest_longitudinal_e_C_per_m2": 0.59, "largest_longitudinal_d_pC_per_N": 3.6, "largest_shear_d_pC_per_N": 9.0, "size_of_hydrostatic_d_pC_per_N": 0.5, "largest_longitudinal_g_mV_m_per_N": 24.1, "largest_thickness_coupling_k2_percent": 0.9, "largest_shear_thickness_coupling_k2_percent": 3.4, "largest_clamped_film_e31f_C_per_m2": 0.67, "largest_harvesting_figure_GPa": 3.0, "e_C_per_m2": {"e15": 0.38, "e24": 0.58, "e31": -0.07, "e32": -0.06, "e33": 0.54}, "d_pC_per_N": {"d15": 6.0, "d24": 9.0, "d31": -0.5, "d32": -0.6, "d33": 1.6}, "elastic_constants_GPa": {"C11": 347, "C12": 79.9, "C13": 98.4, "C22": 293, "C23": 91.7, "C33": 400, "C44": 64.7, "C55": 62.4, "C66": 32.6}}, "ground_state": {"method": "r²SCAN", "program": "dft", "energy_above_hull_meV_per_atom": 61, "magnetic_order": "none"}, "notes_on_the_results": {"notes": ["The longitudinal e is largest in size along (x, y, z) = (0.00, 0.59, 0.81), at +0.59 C/m². Of that, +0.03 comes from the electrons with the atoms held, and +0.56 from the atoms' shifts.", "A plate's most nearly longitudinal thickness vibration has a coupling k² of up to 0.9%, with the plate's normal along (x, y, z) = (0.00, 0.71, 0.70). Along it, the static permittivity with the cell held is 16.6, and the stiffness against stretching is 283 GPa. A shear thickness vibration's k² is up to 3.4%, with the normal along b. Its motion is along (x, y, z) = (0.00, 0.00, 1.00), with an e of 0.58 C/m² in size and a stiffness at zero field of 64.7 GPa. The static permittivity along that normal is 16.6.", "In a film that its substrate holds in the plane, the transverse coefficient e₃₁,f, which is the charge on its faces for a stretch in the plane, is up to 0.67 C/m² in size, with the film's normal along (x, y, z) = (0.00, 0.89, 0.45). With that normal, e₃₁,f is −0.67 C/m² for a stretch along (x, y, z) = (0.00, −0.45, 0.89), against −0.21 for one across that. Of the −0.67, +0.29 comes from the electrons with the atoms held, and −0.96 from the atoms' shifts. The harvesting figure e₃₁,f²/ε is up to 3.0 GPa, with the normal along (x, y, z) = (0.00, 0.89, 0.46), where the film's relative permittivity is 16.9.", "In size, the largest longitudinal d is 3.6 pC/N, along (x, y, z) = (0.00, 0.77, 0.64). The largest voltage coefficient g of a plate with electrodes on its faces, which is d over the free crystal's permittivity, both along its normal, is 24.1 mV m/N, along (x, y, z) = (0.00, 0.76, 0.65). The largest shear coefficient of any cut is 9.0 pC/N in size, with the field along b, and the shear in a plane that contains the field. The hydrostatic coefficient, which is the polarisation that an equal pressure on all sides gives, is 0.5 pC/N in size. For a field along the polar axis, in whichever sense gives the larger result, the least of the three principal strain coefficients is −0.6 pC/N. That is no further from zero than its error of 0.8 pC/N, so its sign isn't settled.", "The remaining notes are on the crystal's structure and ground state.", "Another structure of this formula, one from Alexandria in space group R-3, lies 50 meV per atom below the crystal."]}, "run_times": {"this_property": ["r²SCAN DFPT Γ-point phonons, permittivity and Born charges with their ground state (20 atoms, 48 k-points, further k-points of its own for the field's response): 41 s on 16 vCPUs (AMD EPYC).", "r²SCAN single point with Berry-phase polarisation, 7 runs (20 atoms, 80 k-points): 18 to 27 s each on 4 vCPUs (AMD EPYC), summing to 2.9 min.", "Together these used 22 vCPU-minutes."]}}